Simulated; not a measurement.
{"formula": "TaNb14In", "space_group": "P4/mmm", "property": "electric field gradients and quadrupole couplings", "method": {"name": "r²SCAN", "program": "dft", "known_error": "In our tests on 74 crystals, 83 quadrupole couplings of various elements lay typically 10% from the measured ones, and within 25% four times in five, though small ones can be far off."}, "notes": ["The gradients are for atoms at rest. Vzz is the tensor's principal value of largest size. A coupling is the size of eQVzz/h, for the isotope's tabulated quadrupole moment Q (Stone, IAEA, INDC(NDS)-0833, 2021). A site's number counts its element's sites in the structure's order.", "Spin–orbit coupling is left out, which can move the gradients at and beside Ta and In. In our tests it moved some heavy elements' by next to nothing, and Bi's in Bi₂Se₃ by over half."], "caution": "Some of these results are doubtful; see the notes after them.", "values": {"sites": {"Ta": {"Vzz_1e21_V_per_m2": null}, "Nb1": {"Vzz_1e21_V_per_m2": null}, "Nb2": {"Vzz_1e21_V_per_m2": 12.5, "asymmetry": 0.0, "isotope": "93Nb", "quadrupole_coupling_size_MHz": 96.5, "highest_NQR_line_MHz": 16.1}, "Nb3": {"Vzz_1e21_V_per_m2": null}, "Nb4": {"Vzz_1e21_V_per_m2": 12.4, "asymmetry": 0.06, "isotope": "93Nb", "quadrupole_coupling_size_MHz": 96.3, "highest_NQR_line_MHz": 16.0}, "Nb5": {"Vzz_1e21_V_per_m2": 3.24, "asymmetry": 0.25, "isotope": "93Nb", "quadrupole_coupling_size_MHz": 25.1, "highest_NQR_line_MHz": 4.16}, "In": {"Vzz_1e21_V_per_m2": -0.5, "asymmetry": 0.0, "Vzz_axis": "along c", "isotope": "115In", "quadrupole_coupling_size_MHz": 9.32, "highest_NQR_line_MHz": 1.55}}}, "structure": {"cell": {"a": 6.632, "c": 6.637}, "sites": [["Ta", "1a", 0, 0, 0], ["Nb", "1b", 0, 0, 0.5], ["Nb", "1d", 0.5, 0.5, 0.5], ["Nb", "2e", 0, 0.5, 0.5], ["Nb", "2f", 0, 0.5, 0], ["Nb", "8r", 0.2438, 0.2438, 0.2571], ["In", "1c", 0.5, 0.5, 0]], "relaxed_in": "r²SCAN", "starting_structure": "a calculated one from the Alexandria database"}, "ground_state": {"method": "r²SCAN", "program": "dft", "energy_above_hull_meV_per_atom": 16, "magnetic_order": "none"}, "notes_on_the_results": {"notes": ["In 10²¹ V/m², Vzz comes out as −1.43 (asymmetry 0.00) at Ta, −0.25 (asymmetry 0.00) at Nb1 and −0.55 (asymmetry 0.98) at Nb3. That isn't given as a value, since it changes much with the k-points.", "At In, a coarser mesh of k-points changes the gradient by 5%.", "By Löwdin's projections, In's p orbital along the axis of Vzz holds 0.86 electrons, and the two across it 0.86 each on average. These counts move charge from anions to cations, so they compare only between sites with like neighbours, and to about 0.03 electron. In our tests an imbalance of under 0.2 electron followed the gradient poorly.", "At Nb2, Nb4 and Nb5, a coarser mesh of k-points may change the gradient by up to a quarter, or by 0.04 × 10²¹ V/m² where it is small.", "Where the asymmetry is near 1, Vzz's sign and axis say little."]}, "run_times": {"this_property": ["r²SCAN single point with electric field gradients (16 atoms, 640 k-points): 17 s on 16 vCPUs (Intel Xeon).", "r²SCAN single point with electric field gradients (16 atoms, 320 k-points): 21 s on 4 vCPUs (AMD EPYC).", "r²SCAN single point (16 atoms, 686 k-points): 22 s on 16 vCPUs (AMD EPYC).", "Together these used 12 vCPU-minutes."]}}